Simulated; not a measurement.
{"formula": "NaAgGaCl5", "space_group": "C2/c", "property": "orbital make-up of the electronic states", "method": {"name": "r²SCAN+rVV10, with Löwdin's projections of the states", "program": "our DFT code", "known_error": "In our tests on 61 crystals, our DFT code and VASP agreed within 0.05 eV on a centre and 1 point on a share nine times in ten, but another choice of orbitals often changes a share by 10 to 60% of itself, and typically moves a centre by 0.1 eV, or by 0.3 for an early metal's d and 0.7 for a metal's p."}, "notes": ["Our DFT code projects the states on free atoms' orbitals, made orthogonal by Löwdin's method, and our own script averages over energy, so counts and shares are approximate.", "A shell's centre is the mean energy of the middle 80% of its filled states, over all its element's atoms, and its marks are the means around their 10% and 90% points. Its count includes its share of the bonds, so a formally empty shell has one too.", "Energies are from the valence-band top, and states are counted down to −12 eV, or −17 for Ga 4s, Ga 4p and Cl 3p. A shell may have gaps between its marks, so its centre is a mean and needn't be a level. Weight in a distant band can pull a mark far out, and the centre too.", "The shares of the highest filled and the lowest empty state are means over any states that are degenerate with them. Those within 0.3 eV can differ, since a flatter band nearby can outweigh that state.", "The remaining notes are on the crystal's structure and ground state.", "r²SCAN+rVV10 puts Cu's and Ag's filled d levels too high, so such a compound's gap is typically 1 to 2 eV too narrow, and can close."], "caution": "Some of these results are doubtful; see the notes after them.", "structure": {"cell": {"a": 9.306, "b": 10.641, "c": 9.341, "beta": 115.98}, "sites": [["Na", "4a", 0, 0, 0], ["Ag", "4e", 0, 0.3359, 0.25], ["Ga", "4e", 0, 0.6598, 0.25], ["Cl", "4e", 0, 0.1086, 0.25], ["Cl", "8f", 0.1309, 0.2263, 0.6547], ["Cl", "8f", 0.1614, 0.4694, 0.9357]], "relaxed_in": "r²SCAN+rVV10", "starting_structure": "a calculated one from the Alexandria database"}, "values": {"filled_shells": {"Ag 4d": {"electrons_per_atom": 9.9, "centre_eV": -1.38, "lower_mark_eV": -2.8, "upper_mark_eV": -0.2}, "Ga 4s": {"electrons_per_atom": 0.9, "centre_eV": -8.65, "lower_mark_eV": -15.5, "upper_mark_eV": -6.0}, "Ga 4p": {"electrons_per_atom": 1.5, "centre_eV": null, "lower_mark_eV": null, "upper_mark_eV": -2.9}, "Cl 3p": {"electrons_per_atom": 5.5, "centre_eV": -2.31, "lower_mark_eV": -4.2, "upper_mark_eV": -0.6}}, "shares_within_0.3_eV_of_the_valence_band_top_percent": {"Cl 3p": 53, "Ag 4d": 43, "the rest": 4}, "shares_within_0.3_eV_of_the_conduction_band_bottom_percent": {"Ga 4s": 22, "Cl 3p": 18, "Ag 4d": 2, "Ga 4p": 1, "the rest": 58}, "shares_of_the_highest_filled_state_percent": {"Cl 3p": 61, "Ag 4d": 37, "the rest": 2}, "shares_of_the_lowest_empty_state_percent": {"Ga 4s": 20, "Cl 3p": 15, "Ag 4d": 2, "the rest": 63}}, "ground_state": {"method": "r²SCAN+rVV10", "program": "our DFT code", "energy_above_hull_meV_per_atom": 67, "magnetic_order": "none"}, "notes_on_the_results": {"notes": ["Part of Ga 4p lies far down, among the s bands, which pull its lower mark down to −15.6 eV, and can pull its centre too, which comes out at −7.78 eV, so neither is given as a value.", "The rest of the states lies in shells that aren't named, such as most elements' outer s, or in no orbital, as between the atoms. At the conduction-band bottom it is so large that the named shells are a poor description. Most metals' empty p shells aren't projected on, so their neighbours' counts and shares take in part of that weight."]}, "run_times": {"this_property": ["Our DFT code, r²SCAN+rVV10 single point with density of states (16 atoms, 48 k-points, 567-point k-mesh for the density of states): 30 s on 16 vCPUs (AMD EPYC)."]}}